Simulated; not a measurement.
{"material": "InP₃ on c-BN(001)", "family": "contacts to nitride semiconductors", "design": {"semiconductor": "c-BN", "face": "(001)", "contact": "InP3"}, "name": "InP₃ on c-BN(001)", "semiconductor": "c-BN", "semiconductor_face": "(001)", "contact": "InP3", "contact_structure": "relaxed from COD 1536650", "contact_space_group": "R-3m", "spin": "none, so any magnetic order is left out", "terminating_element": null, "segregated_element": null, "method": "Periodic cells of alternating semiconductor and contact, each with two interfaces and its own orientation of the contact, which takes the strain. The learned potential PET-MAD chose each cell's endings and arrangement. Our DFT code then relaxed all but the semiconductor's middle in r²SCAN (PAW, 480 eV). A barrier joins r²SCAN's Fermi level to the bulk's HSE06 band edges through the electrostatic potential in that middle, with spin–orbit coupling in the valence edge. It and the interface energy are means of the cell's two interfaces. The interface energy is against the bulk semiconductor and the strained contact, whose strain energy is the learned potential's, at the chemical potentials given, which are in the middle of any range that is left free, and against the pure element for any added atoms. That with no reservoir has each cell at the potentials that favour it least, of those that the two crystals allow. A relaxation has settled once its forces are under 0.12 eV/Å and the next step promises under 0.03 eV, or once they are under 0.35 eV/Å and two steps have gained under 0.03 eV.", "check_against_measurements": {"summary": "This method failed its comparison with measurements on such contacts. Against published electron barriers of 13 contacts on GaN and AlN, it was 1.16 eV off (root mean square), though studies of n-type and p-type layers differ by more than that among themselves. Within one study, the difference between two contacts was 1.00 eV off, which is worse than the 0.42 eV of predicting none. AlGaN₂, BN, most compounds and interface energies are unchecked. That comparison came before the search was made to favour stoichiometric faces, and a rerun of most of its cases was still worse than predicting none. The calculated gaps of GaN and AlN are 3.15 and 5.61 eV, against a measured 3.43 (Liu et al., MRS Proceedings) and 6.02 (Physical Review B 82, 075208, 2010). So these values are this method's, and aren't known to be a real contact's.", "properties": {}}, "notes": ["every interface is clean and at 0 K; the search lets the outer 3 to 4 Å of each crystal mix, which for a reactive metal can take up most or all of the contact, as that may be only 11 Å thick", "the search is short and can miss the lowest arrangement, and the barriers have no image lowering or band bending", "the k-mesh is shifted to leave out the zone's centre, so states at a band's very edge aren't sampled; a negative barrier means that the Fermi level lies in the band, and its size is rough", "VASP supplied the band edges' small steps from the k-mesh to the true extrema, and the spin–orbit shift", "in choosing the cells, any more or less N than a stoichiometric face has was priced at whichever end of the semiconductor's range of chemical potentials favours it least"], "electron_barrier_eV": 3.21, "hole_barrier_eV": 2.57, "hse06_band_gap_eV": 5.78, "interface_energy_J_per_m2": 4.3, "interface_energy_with_no_reservoir_J_per_m2": 4.42, "values_are": "means over the cells", "cells_without_a_result": 0, "barrier_standard_error_eV": 0.29, "barrier_standard_error_is": "from the difference between a cell's two interfaces", "chemical_potentials_against_the_elements_eV": {"B": -1.32, "N": -1.32, "In": -0.29, "P": -0.1}, "cells": [{"contact_face": "(01-12)", "contact_strains_percent": [2.4, -6.7], "area_angstrom2": 39.2, "formula": "B54In7N54P22", "electron_barrier_eV": 3.38, "hole_barrier_eV": 2.4, "interface_energy_J_per_m2": 4.39, "rough_electron_barriers_at_the_semiconductors_upper_and_lower_faces_from_the_field_in_its_middle_eV": [3.31, 3.45], "k_mesh": [6, 4, 1], "largest_force_eV_per_angstrom": 0.307, "relaxation_settled": true, "thickest_mixed_layer_angstrom": 0.0, "contact_atoms": 29, "contact_atoms_over_3.6_angstrom_from_the_semiconductors": 19, "structure_from_the_learned_potential": {"lattice_angstrom": [[5.11, 0.0, 0.0], [0.0, 7.665, 0.0], [2.102, 2.832, 31.891]], "species": ["In", "P", "In", "P", "In", "P", "P", "P", "P", "B", "B", "B", "N", "N", "N", "N", "N", "N", "B", "B", "B", "B", "B", "B", "N", "N", "N", "N", "N", "N", "B", "B", "B", "B", "B", "B", "N", "N", "N", "N", "N", "N", "B", "B", "B", "B", "B", "B", "N", "N", "N", "N", "N", "N", "B", "B", "B", "B", "B", "B", "N", "N", "N", "N", "N", "N", "B", "B", "B", "B", "B", "B", "N", "N", "N", "N", "N", "N", "B", "B", "B", "B", "B", "B", "N", "N", "N", "N", "N", "N", "B", "B", "B", "B", "B", "B", "N", "N", "N", "N", "N", "N", "B", "B", "B", "B", "B", "B", "N", "N", "N", "N", "N", "N", "B", "B", "B", "P", "P", "P", "P", "P", "In", "In", "P", "P", "P", "P", "P", "P", "In", "In", "P", "P", "P", "P", "P"], "cartesian_positions_angstrom": [[4.544, 3.529, -11.715], [5.015, -0.337, -11.372], [2.484, 0.312, -10.703], [2.48, 4.363, -10.303], [4.892, 5.105, -9.294], [2.26, 2.543, -9.096], [0.133, 2.359, -9.093], [5.056, -0.001, -7.499], [2.608, 7.562, -7.427], [4.7, 2.596, -7.205], [2.936, 2.653, -7.149], [5.07, 5.096, -7.034], [5.101, 3.844, -6.341], [2.57, 1.314, -6.348], [5.083, 1.309, -6.323], [-0.002, 6.343, -6.284], [2.576, 3.783, -6.271], [2.564, 6.407, -6.245], [1.334, 3.826, -5.456], [1.281, 1.306, -5.435], [1.321, 6.376, -5.393], [3.773, 3.861, -5.398], [3.791, 6.369, -5.375], [3.828, 1.267, -5.377], [1.273, 0.012, -4.522], [1.27, 2.554, -4.516], [1.281, 5.104, -4.513], [3.836, 7.66, -4.496], [3.836, 2.55, -4.499], [3.829, 5.109, -4.486], [2.551, 0.005, -3.602], [2.551, 2.554, -3.607], [2.549, 5.108, -3.598], [5.116, 0.005, -3.603], [5.11, 2.554, -3.608], [5.116, 5.107, -3.604], [2.555, 1.278, -2.71], [2.555, 3.832, -2.71], [2.555, 6.387, -2.71], [5.11, 1.278, -2.71], [5.11, 3.832, -2.71], [5.11, 6.387, -2.71], [3.832, 6.387, -1.807], [3.832, 1.278, -1.807], [3.832, 3.832, -1.807], [1.278, 6.387, -1.807], [1.278, 1.278, -1.807], [1.278, 3.832, -1.807], [3.832, 7.665, -0.903], [3.832, 2.555, -0.903], [3.832, 5.11, -0.903], [1.278, 7.665, -0.903], [1.278, 2.555, -0.903], [1.278, 5.11, -0.903], [0.0, 5.11, 0.0], [0.0, 0.0, 0.0], [0.0, 2.555, 0.0], [2.555, 5.11, 0.0], [2.555, 0.0, 0.0], [2.555, 2.555, 0.0], [0.0, 6.387, 0.903], [0.0, 1.278, 0.903], [0.0, 3.832, 0.903], [2.555, 6.387, 0.903], [2.555, 1.278, 0.903], [2.555, 3.832, 0.903], [1.278, 3.832, 1.807], [1.278, 6.387, 1.807], [1.278, 1.278, 1.807], [3.832, 3.832, 1.807], [3.832, 6.387, 1.807], [3.832, 1.278, 1.807], [1.278, 5.11, 2.71], [1.278, 7.665, 2.71], [1.278, 2.555, 2.71], [3.832, 5.11, 2.71], [3.832, 7.665, 2.71], [3.832, 2.555, 2.71], [2.554, 2.552, 3.608], [2.555, 5.116, 3.607], [2.556, -0.004, 3.607], [0.002, 2.554, 3.609], [0.002, 5.115, 3.608], [0.001, -0.001, 3.607], [2.556, 3.836, 4.499], [5.114, 3.837, 4.504], [2.551, 1.268, 4.508], [5.109, 1.27, 4.51], [2.552, 6.392, 4.516], [5.108, 6.393, 4.512], [3.834, 3.842, 5.392], [1.282, 3.841, 5.394], [3.831, 1.258, 5.404], [1.276, 1.264, 5.413], [1.275, 6.4, 5.41], [3.833, 6.389, 5.419], [3.826, 2.552, 6.277], [1.273, 2.555, 6.298], [3.835, 5.096, 6.3], [1.277, 5.121, 6.296], [3.832, 0.006, 6.328], [1.273, 7.663, 6.342], [5.08, 2.562, 7.159], [2.577, 2.555, 7.161], [2.522, 5.132, 7.21], [0.038, 5.13, 7.213], [2.548, 7.635, 7.258], [5.113, 7.635, 7.264], [2.526, 3.818, 8.066], [0.026, 3.816, 8.074], [2.6, 6.376, 8.105], [5.067, 6.373, 8.108], [2.539, 1.312, 8.116], [0.005, 1.32, 8.121], [3.83, 6.088, 8.69], [1.285, 3.464, 8.93], [1.279, 1.684, 8.95], [3.836, 3.972, 9.252], [3.824, 1.378, 9.356], [1.15, 4.245, 10.742], [1.185, 0.926, 10.768], [1.494, 2.594, 12.076], [1.505, 6.411, 12.135], [4.094, 2.609, 12.988], [4.047, 6.413, 13.058], [3.941, 4.76, 14.498], [3.917, 0.433, 14.46], [1.762, 4.708, 14.797], [1.742, 0.466, 14.793], [1.67, 6.416, 16.193], [1.66, 2.582, 16.425], [4.262, 6.492, 16.944], [4.255, 2.611, 17.219], [4.236, 0.896, 18.612], [4.178, 4.335, 18.62], [2.063, 0.947, 18.913], [2.018, 4.166, 18.963]]}, "structure_relaxed_in_r2scan": {"lattice_angstrom": [[5.11, 0.0, 0.0], [0.0, 7.665, 0.0], [2.103, 2.875, 31.914]], "species": ["In", "P", "In", "P", "In", "P", "P", "P", "P", "B", "B", "B", "N", "N", "N", "N", "N", "N", "B", "B", "B", "B", "B", "B", "N", "N", "N", "N", "N", "N", "B", "B", "B", "B", "B", "B", "N", "N", "N", "N", "N", "N", "B", "B", "B", "B", "B", "B", "N", "N", "N", "N", "N", "N", "B", "B", "B", "B", "B", "B", "N", "N", "N", "N", "N", "N", "B", "B", "B", "B", "B", "B", "N", "N", "N", "N", "N", "N", "B", "B", "B", "B", "B", "B", "N", "N", "N", "N", "N", "N", "B", "B", "B", "B", "B", "B", "N", "N", "N", "N", "N", "N", "B", "B", "B", "B", "B", "B", "N", "N", "N", "N", "N", "N", "B", "B", "B", "P", "P", "P", "P", "P", "In", "In", "P", "P", "P", "P", "P", "P", "In", "In", "P", "P", "P", "P", "P"], "cartesian_positions_angstrom": [[4.502, 3.515, -11.696], [4.998, -0.376, -11.352], [2.489, 0.39, -10.708], [2.509, 4.437, -10.24], [5.013, 5.174, -9.321], [2.254, 2.543, -9.123], [0.108, 2.365, -9.1], [5.001, 0.012, -7.536], [2.646, 7.581, -7.435], [4.701, 2.596, -7.208], [2.94, 2.634, -7.144], [5.092, 5.098, -7.066], [5.094, 3.849, -6.358], [2.567, 1.313, -6.35], [5.076, 1.306, -6.336], [-0.008, 6.35, -6.31], [2.573, 3.78, -6.299], [2.571, 6.405, -6.28], [1.336, 3.82, -5.473], [1.274, 1.301, -5.449], [1.324, 6.376, -5.415], [3.777, 3.863, -5.419], [3.792, 6.373, -5.386], [3.824, 1.269, -5.384], [1.272, 0.01, -4.531], [1.269, 2.549, -4.526], [1.287, 5.104, -4.526], [3.836, 7.663, -4.499], [3.836, 2.55, -4.504], [3.825, 5.113, -4.497], [2.552, 0.004, -3.61], [2.552, 2.555, -3.616], [2.55, 5.106, -3.607], [5.113, 0.004, -3.611], [5.109, 2.554, -3.619], [5.116, 5.106, -3.619], [2.555, 1.278, -2.71], [2.555, 3.832, -2.71], [2.555, 6.387, -2.71], [5.11, 1.278, -2.71], [5.11, 3.832, -2.71], [5.11, 6.387, -2.71], [3.832, 6.387, -1.807], [3.832, 1.278, -1.807], [3.832, 3.832, -1.807], [1.278, 6.387, -1.807], [1.278, 1.278, -1.807], [1.278, 3.832, -1.807], [3.832, 7.665, -0.903], [3.832, 2.555, -0.903], [3.832, 5.11, -0.903], [1.278, 7.665, -0.903], [1.278, 2.555, -0.903], [1.278, 5.11, -0.903], [0.0, 5.11, 0.0], [0.0, 0.0, 0.0], [0.0, 2.555, 0.0], [2.555, 5.11, 0.0], [2.555, 0.0, 0.0], [2.555, 2.555, 0.0], [0.0, 6.387, 0.903], [0.0, 1.278, 0.903], [0.0, 3.832, 0.903], [2.555, 6.387, 0.903], [2.555, 1.278, 0.903], [2.555, 3.832, 0.903], [1.278, 3.832, 1.807], [1.278, 6.387, 1.807], [1.278, 1.278, 1.807], [3.832, 3.832, 1.807], [3.832, 6.387, 1.807], [3.832, 1.278, 1.807], [1.278, 5.11, 2.71], [1.278, 7.665, 2.71], [1.278, 2.555, 2.71], [3.832, 5.11, 2.71], [3.832, 7.665, 2.71], [3.832, 2.555, 2.71], [2.554, 2.554, 3.612], [2.554, 5.115, 3.609], [2.555, -0.003, 3.611], [0.001, 2.553, 3.611], [0.0, 5.119, 3.609], [-0.0, -0.003, 3.611], [2.552, 3.838, 4.51], [5.116, 3.839, 4.507], [2.553, 1.27, 4.517], [5.112, 1.269, 4.516], [2.552, 6.392, 4.519], [5.112, 6.393, 4.523], [3.836, 3.847, 5.402], [1.277, 3.839, 5.405], [3.833, 1.258, 5.413], [1.276, 1.259, 5.421], [1.278, 6.396, 5.425], [3.83, 6.39, 5.424], [3.836, 2.552, 6.287], [1.281, 2.55, 6.297], [3.836, 5.102, 6.312], [1.281, 5.118, 6.313], [3.835, 0.007, 6.339], [1.277, 7.66, 6.357], [5.095, 2.552, 7.174], [2.579, 2.554, 7.171], [2.524, 5.125, 7.231], [0.039, 5.13, 7.231], [2.553, 7.632, 7.275], [5.111, 7.631, 7.28], [2.536, 3.805, 8.083], [0.045, 3.808, 8.089], [2.591, 6.371, 8.138], [5.073, 6.37, 8.144], [2.547, 1.316, 8.126], [0.014, 1.321, 8.146], [3.829, 6.099, 8.675], [1.302, 3.476, 8.965], [1.291, 1.669, 8.989], [3.852, 3.931, 9.26], [3.819, 1.415, 9.364], [1.139, 4.232, 10.777], [1.187, 0.909, 10.799], [1.515, 2.571, 12.128], [1.468, 6.404, 12.144], [4.118, 2.607, 13.064], [4.028, 6.397, 13.072], [3.934, 4.758, 14.554], [3.938, 0.42, 14.499], [1.727, 4.703, 14.852], [1.732, 0.453, 14.82], [1.661, 6.417, 16.233], [1.63, 2.562, 16.433], [4.252, 6.508, 16.959], [4.231, 2.605, 17.217], [4.196, 0.907, 18.617], [4.179, 4.344, 18.603], [2.007, 0.964, 18.927], [2.03, 4.198, 18.995]]}}, {"contact_face": "(11-20)", "contact_strains_percent": [5.6, -0.7], "area_angstrom2": 45.7, "formula": "B60In6N59P23", "electron_barrier_eV": 2.9, "hole_barrier_eV": 2.88, "interface_energy_J_per_m2": 4.2, "rough_electron_barriers_at_the_semiconductors_upper_and_lower_faces_from_the_field_in_its_middle_eV": [3.16, 2.64], "k_mesh": [6, 4, 1], "largest_force_eV_per_angstrom": 0.226, "relaxation_settled": true, "thickest_mixed_layer_angstrom": 0.0, "contact_atoms": 29, "contact_atoms_over_3.6_angstrom_from_the_semiconductors": 15, "structure_from_the_learned_potential": {"lattice_angstrom": [[-5.11, -2.555, 0.0], [2.555, -7.665, 0.0], [2.233, 0.305, 28.842]], "species": ["P", "In", "In", "P", "P", "P", "P", "P", "P", "B", "B", "B", "B", "N", "N", "N", "N", "N", "N", "N", "B", "B", "B", "B", "B", "B", "B", "N", "N", "N", "N", "N", "N", "N", "B", "B", "B", "B", "B", "B", "B", "N", "N", "N", "N", "N", "N", "N", "B", "B", "B", "B", "B", "B", "B", "N", "N", "N", "N", "N", "N", "N", "B", "B", "B", "B", "B", "B", "B", "N", "N", "N", "N", "N", "N", "N", "B", "B", "B", "B", "B", "B", "B", "N", "N", "N", "N", "N", "N", "N", "B", "B", "B", "B", "B", "B", "B", "N", "N", "N", "N", "N", "N", "N", "B", "B", "B", "B", "B", "B", "B", "N", "N", "N", "N", "N", "N", "N", "B", "B", "B", "B", "B", "B", "B", "N", "N", "N", "P", "P", "P", "P", "P", "P", "In", "In", "P", "P", "P", "P", "P", "In", "In", "P", "P", "P", "P", "P"], "cartesian_positions_angstrom": [[0.81, -5.213, -10.808], [-4.608, -3.94, -10.961], [-1.822, -6.825, -10.876], [-1.054, -2.347, -8.747], [1.538, -7.786, -8.662], [-1.421, -7.908, -8.579], [0.268, -5.107, -7.541], [-2.823, -5.133, -7.531], [-2.935, -2.424, -7.51], [0.024, -7.632, -7.306], [-2.792, -7.726, -7.207], [0.207, -2.514, -7.176], [-4.948, -2.583, -7.15], [0.021, -6.412, -6.34], [-0.006, -8.881, -6.326], [-2.58, -3.82, -6.319], [-2.594, -6.431, -6.318], [0.032, -3.796, -6.314], [-2.57, -8.961, -6.283], [0.044, -1.282, -6.27], [-1.281, -6.378, -5.449], [-1.276, -3.834, -5.453], [-1.264, -1.287, -5.411], [-1.294, -8.904, -5.382], [1.279, -6.42, -5.386], [1.278, -3.838, -5.369], [-3.827, -3.826, -5.357], [-1.28, -5.108, -4.55], [-1.279, -2.566, -4.534], [-1.278, -7.64, -4.518], [1.272, -5.123, -4.512], [-3.829, -2.54, -4.503], [1.271, -7.679, -4.504], [-3.82, -5.113, -4.495], [-2.546, -5.11, -3.602], [-2.551, -2.551, -3.605], [-0.002, -7.665, -3.598], [-0.004, -5.112, -3.611], [-0.002, -2.556, -3.603], [-0.0, -0.0, -3.594], [-2.555, -7.661, -3.602], [-2.555, -3.832, -2.71], [-2.555, -1.278, -2.71], [0.0, -6.387, -2.71], [0.0, -3.832, -2.71], [0.0, -1.278, -2.71], [-2.555, -8.942, -2.71], [-2.555, -6.387, -2.71], [-1.278, -6.387, -1.807], [-1.278, -3.832, -1.807], [-1.278, -1.278, -1.807], [1.278, -6.387, -1.807], [1.278, -3.832, -1.807], [-3.832, -3.832, -1.807], [-1.278, -8.942, -1.807], [-1.278, -5.11, -0.903], [-1.278, -2.555, -0.903], [1.278, -7.665, -0.903], [1.278, -5.11, -0.903], [-3.832, -5.11, -0.903], [-3.832, -2.555, -0.903], [-1.278, -7.665, -0.903], [0.0, -7.665, 0.0], [0.0, -5.11, 0.0], [0.0, -2.555, 0.0], [0.0, 0.0, 0.0], [-2.555, -7.665, 0.0], [-2.555, -5.11, 0.0], [-2.555, -2.555, 0.0], [0.0, -6.387, 0.903], [0.0, -3.832, 0.903], [0.0, -1.278, 0.903], [-2.555, -8.942, 0.903], [-2.555, -6.387, 0.903], [-2.555, -3.832, 0.903], [-2.555, -1.278, 0.903], [-1.278, -1.278, 1.807], [1.278, -6.387, 1.807], [1.278, -3.832, 1.807], [-3.832, -3.832, 1.807], [-1.278, -8.942, 1.807], [-1.278, -6.387, 1.807], [-1.278, -3.832, 1.807], [1.278, -7.665, 2.71], [1.278, -5.11, 2.71], [-3.832, -5.11, 2.71], [-3.832, -2.555, 2.71], [-1.278, -7.665, 2.71], [-1.278, -5.11, 2.71], [-1.278, -2.555, 2.71], [-0.003, -2.553, 3.603], [2.557, -7.661, 3.603], [-2.554, -7.665, 3.606], [-2.556, -5.118, 3.603], [-2.552, -2.554, 3.606], [0.0, -7.66, 3.605], [0.003, -5.113, 3.604], [-2.568, -6.391, 4.515], [-0.013, -1.276, 4.511], [-2.541, -8.94, 4.51], [-0.006, -6.383, 4.508], [-2.55, -3.845, 4.508], [0.007, -3.83, 4.512], [0.001, -8.936, 4.515], [-3.855, -3.84, 5.368], [1.296, -6.395, 5.38], [-1.239, -3.853, 5.389], [-1.309, -6.387, 5.398], [-1.298, -1.258, 5.426], [-1.254, -8.923, 5.419], [1.272, -3.836, 5.435], [1.29, -7.636, 6.299], [-3.801, -2.551, 6.294], [-1.273, -5.117, 6.312], [-3.855, -5.089, 6.325], [-1.286, -7.632, 6.32], [1.278, -5.133, 6.325], [-1.285, -2.555, 6.337], [-2.548, -3.009, 6.96], [-2.541, -4.748, 7.151], [-0.01, -5.526, 7.158], [0.001, -7.344, 7.194], [-2.53, -10.206, 7.206], [-2.559, -7.719, 7.232], [-0.013, -2.482, 7.28], [-2.51, -8.96, 8.068], [-0.007, -1.208, 8.079], [0.018, -8.35, 8.439], [-2.764, -6.174, 8.581], [0.178, -4.013, 8.604], [-1.327, -8.984, 9.23], [-1.082, -0.925, 9.314], [-0.687, -3.023, 10.39], [-1.854, -7.038, 10.404], [-3.269, -3.789, 10.743], [0.765, -6.375, 10.9], [0.243, -4.104, 12.215], [-2.781, -6.084, 12.199], [-4.05, -2.22, 12.763], [1.512, -8.021, 12.856], [-3.276, -3.466, 14.394], [-1.851, -7.595, 14.529], [-0.668, -2.704, 14.482], [0.785, -6.76, 14.512], [1.592, -8.014, 16.157], [-3.959, -2.22, 16.135], [-2.947, -6.134, 16.661], [0.069, -4.179, 16.602]]}, "structure_relaxed_in_r2scan": {"lattice_angstrom": [[-5.11, -2.555, 0.0], [2.555, -7.665, 0.0], [1.956, 0.347, 28.928]], "species": ["P", "In", "In", "P", "P", "P", "P", "P", "P", "B", "B", "B", "B", "N", "N", "N", "N", "N", "N", "N", "B", "B", "B", "B", "B", "B", "B", "N", "N", "N", "N", "N", "N", "N", "B", "B", "B", "B", "B", "B", "B", "N", "N", "N", "N", "N", "N", "N", "B", "B", "B", "B", "B", "B", "B", "N", "N", "N", "N", "N", "N", "N", "B", "B", "B", "B", "B", "B", "B", "N", "N", "N", "N", "N", "N", "N", "B", "B", "B", "B", "B", "B", "B", "N", "N", "N", "N", "N", "N", "N", "B", "B", "B", "B", "B", "B", "B", "N", "N", "N", "N", "N", "N", "N", "B", "B", "B", "B", "B", "B", "B", "N", "N", "N", "N", "N", "N", "N", "B", "B", "B", "B", "B", "B", "B", "N", "N", "N", "P", "P", "P", "P", "P", "P", "In", "In", "P", "P", "P", "P", "P", "In", "In", "P", "P", "P", "P", "P"], "cartesian_positions_angstrom": [[1.018, -5.36, -10.964], [-4.221, -3.93, -10.902], [-1.621, -6.912, -10.954], [-0.936, -2.263, -8.844], [1.552, -7.727, -8.64], [-1.396, -7.907, -8.565], [0.3, -5.111, -7.553], [-2.821, -5.087, -7.532], [-3.007, -2.319, -7.684], [0.044, -7.627, -7.292], [-2.78, -7.72, -7.193], [0.23, -2.5, -7.197], [-4.944, -2.573, -7.136], [0.034, -6.405, -6.34], [-0.016, -8.883, -6.347], [-2.567, -3.838, -6.309], [-2.589, -6.427, -6.323], [0.038, -3.793, -6.343], [-2.561, -8.956, -6.271], [0.048, -1.279, -6.274], [-1.278, -6.378, -5.456], [-1.273, -3.831, -5.472], [-1.27, -1.295, -5.444], [-1.279, -8.91, -5.398], [1.287, -6.415, -5.391], [1.279, -3.832, -5.387], [-3.808, -3.824, -5.377], [-1.273, -5.108, -4.543], [-1.281, -2.56, -4.54], [-1.272, -7.648, -4.515], [1.276, -5.116, -4.504], [-3.819, -2.541, -4.501], [1.274, -7.683, -4.512], [-3.83, -5.113, -4.492], [-2.55, -5.11, -3.614], [-2.548, -2.553, -3.612], [0.006, -7.665, -3.608], [-0.001, -5.112, -3.617], [-0.005, -2.558, -3.611], [0.004, -0.001, -3.608], [-2.553, -7.66, -3.607], [-2.555, -3.832, -2.71], [-2.555, -1.278, -2.71], [0.0, -6.387, -2.71], [0.0, -3.832, -2.71], [0.0, -1.278, -2.71], [-2.555, -8.942, -2.71], [-2.555, -6.387, -2.71], [-1.278, -6.387, -1.807], [-1.278, -3.832, -1.807], [-1.278, -1.278, -1.807], [1.278, -6.387, -1.807], [1.278, -3.832, -1.807], [-3.832, -3.832, -1.807], [-1.278, -8.942, -1.807], [-1.278, -5.11, -0.903], [-1.278, -2.555, -0.903], [1.278, -7.665, -0.903], [1.278, -5.11, -0.903], [-3.832, -5.11, -0.903], [-3.832, -2.555, -0.903], [-1.278, -7.665, -0.903], [0.0, -7.665, 0.0], [0.0, -5.11, 0.0], [0.0, -2.555, 0.0], [0.0, 0.0, 0.0], [-2.555, -7.665, 0.0], [-2.555, -5.11, 0.0], [-2.555, -2.555, 0.0], [0.0, -6.387, 0.903], [0.0, -3.832, 0.903], [0.0, -1.278, 0.903], [-2.555, -8.942, 0.903], [-2.555, -6.387, 0.903], [-2.555, -3.832, 0.903], [-2.555, -1.278, 0.903], [-1.278, -1.278, 1.807], [1.278, -6.387, 1.807], [1.278, -3.832, 1.807], [-3.832, -3.832, 1.807], [-1.278, -8.942, 1.807], [-1.278, -6.387, 1.807], [-1.278, -3.832, 1.807], [1.278, -7.665, 2.71], [1.278, -5.11, 2.71], [-3.832, -5.11, 2.71], [-3.832, -2.555, 2.71], [-1.278, -7.665, 2.71], [-1.278, -5.11, 2.71], [-1.278, -2.555, 2.71], [-0.001, -2.556, 3.612], [2.555, -7.662, 3.611], [-2.556, -7.664, 3.614], [-2.558, -5.115, 3.612], [-2.553, -2.554, 3.616], [-0.0, -7.661, 3.616], [0.002, -5.113, 3.613], [-2.571, -6.388, 4.519], [-0.01, -1.278, 4.51], [-2.546, -8.939, 4.507], [-0.009, -6.382, 4.51], [-2.549, -3.843, 4.51], [0.01, -3.832, 4.521], [0.001, -8.938, 4.521], [-3.856, -3.844, 5.386], [1.292, -6.399, 5.4], [-1.236, -3.862, 5.412], [-1.314, -6.389, 5.42], [-1.294, -1.262, 5.44], [-1.261, -8.932, 5.433], [1.272, -3.841, 5.458], [1.289, -7.643, 6.304], [-3.81, -2.562, 6.304], [-1.277, -5.121, 6.333], [-3.851, -5.092, 6.339], [-1.288, -7.643, 6.319], [1.275, -5.14, 6.341], [-1.281, -2.563, 6.337], [-2.55, -2.975, 7.0], [-2.548, -4.755, 7.183], [-0.014, -5.512, 7.202], [-0.002, -7.385, 7.203], [-2.541, -10.214, 7.235], [-2.556, -7.728, 7.239], [-0.009, -2.473, 7.276], [-2.51, -8.967, 8.084], [0.002, -1.217, 8.096], [0.021, -8.481, 8.362], [-2.762, -6.216, 8.584], [0.169, -3.973, 8.599], [-1.334, -8.976, 9.25], [-1.1, -0.998, 9.32], [-0.712, -2.983, 10.392], [-1.91, -7.09, 10.417], [-3.356, -3.733, 10.761], [0.781, -6.438, 10.926], [0.274, -4.175, 12.336], [-2.835, -5.982, 12.301], [-4.052, -2.227, 12.853], [1.498, -8.031, 12.92], [-3.288, -3.451, 14.484], [-1.87, -7.578, 14.528], [-0.703, -2.755, 14.505], [0.752, -6.791, 14.567], [1.585, -8.032, 16.207], [-3.966, -2.179, 16.233], [-2.953, -6.142, 16.62], [0.061, -4.19, 16.593]]}}, {"contact_face": "(02-21)", "contact_strains_percent": [2.4, -3.5], "area_angstrom2": 52.2, "formula": "B72In8N72P26", "electron_barrier_eV": 3.36, "hole_barrier_eV": 2.43, "interface_energy_J_per_m2": 4.31, "rough_electron_barriers_at_the_semiconductors_upper_and_lower_faces_from_the_field_in_its_middle_eV": [2.51, 4.2], "k_mesh": [4, 4, 1], "largest_force_eV_per_angstrom": 0.164, "relaxation_settled": true, "thickest_mixed_layer_angstrom": 0.0, "contact_atoms": 34, "contact_atoms_over_3.6_angstrom_from_the_semiconductors": 19, "structure_from_the_learned_potential": {"lattice_angstrom": [[-5.11, 5.11, 0.0], [-2.555, -7.665, 0.0], [-1.587, 0.282, 30.598]], "species": ["P", "P", "P", "In", "P", "In", "P", "P", "P", "P", "N", "N", "N", "N", "B", "B", "B", "B", "B", "B", "B", "B", "N", "N", "N", "N", "N", "N", "N", "N", "B", "B", "B", "B", "B", "B", "B", "B", "N", "N", "N", "N", "N", "N", "N", "N", "B", "B", "B", "B", "B", "B", "B", "B", "N", "N", "N", "N", "N", "N", "N", "N", "B", "B", "B", "B", "B", "B", "B", "B", "N", "N", "N", "N", "N", "N", "N", "N", "B", "B", "B", "B", "B", "B", "B", "B", "N", "N", "N", "N", "N", "N", "N", "N", "B", "B", "B", "B", "B", "B", "B", "B", "N", "N", "N", "N", "N", "N", "N", "N", "B", "B", "B", "B", "B", "B", "B", "B", "N", "N", "N", "N", "N", "N", "N", "N", "B", "B", "B", "B", "B", "B", "B", "B", "N", "N", "N", "N", "N", "N", "N", "N", "B", "B", "B", "B", "B", "B", "B", "B", "N", "N", "N", "N", "P", "P", "P", "P", "P", "In", "In", "P", "P", "In", "P", "P", "P", "P", "P", "In", "P", "P", "In", "P", "P", "P", "P", "In"], "cartesian_positions_angstrom": [[-4.163, 0.134, -13.582], [-3.383, -0.899, -11.844], [-2.399, -5.458, -11.603], [-5.01, -2.906, -11.306], [-3.791, 0.788, -10.428], [-3.917, -6.325, -9.767], [-3.96, 3.86, -9.165], [-1.022, -1.713, -8.971], [-3.963, -0.341, -8.597], [-3.762, -2.565, -8.638], [-1.236, -0.156, -8.106], [-6.45, -2.498, -8.088], [-3.74, 2.529, -8.107], [-3.777, -4.985, -8.099], [-5.062, -5.103, -7.262], [-5.197, -2.548, -7.246], [-5.008, 2.6, -7.275], [-2.479, -0.047, -7.245], [-2.554, -7.644, -7.222], [-2.632, -2.558, -7.106], [-5.027, -0.006, -7.104], [-2.828, -5.088, -7.083], [-5.142, 1.283, -6.388], [-2.54, 1.252, -6.342], [-2.52, -3.829, -6.327], [-5.138, -1.265, -6.316], [-2.557, -6.362, -6.318], [-2.543, -1.303, -6.305], [-5.111, -3.82, -6.305], [-5.097, 3.835, -6.302], [-3.798, 1.28, -5.421], [-6.387, -3.83, -5.407], [-1.296, 1.266, -5.396], [-6.405, -1.267, -5.386], [-3.829, -1.279, -5.382], [-1.248, -1.29, -5.396], [-6.377, 1.279, -5.394], [-3.886, -3.813, -5.377], [-3.831, 0.005, -4.527], [-3.829, 2.548, -4.524], [-3.84, -5.105, -4.517], [-3.836, -2.548, -4.508], [-1.27, -2.564, -4.513], [-6.388, 0.007, -4.514], [-6.396, -2.55, -4.509], [-1.271, -0.007, -4.514], [-2.558, -5.106, -3.603], [-2.55, -2.557, -3.602], [-2.548, 0.001, -3.605], [-5.12, -2.551, -3.6], [-5.109, 0.002, -3.605], [-5.105, 2.552, -3.606], [0.0, -0.0, -3.599], [-5.113, -5.113, -3.603], [-2.555, -3.832, -2.71], [-2.555, -1.278, -2.71], [-2.555, 1.278, -2.71], [-5.11, -1.278, -2.71], [-5.11, 1.278, -2.71], [-5.11, 3.832, -2.71], [-2.555, -6.387, -2.71], [-5.11, -3.832, -2.71], [-6.387, -1.278, -1.807], [-1.278, -3.832, -1.807], [-1.278, -1.278, -1.807], [-3.832, -3.832, -1.807], [-3.832, -1.278, -1.807], [-3.832, 1.278, -1.807], [-6.387, -3.832, -1.807], [-1.278, 1.278, -1.807], [-6.387, 0.0, -0.903], [-1.278, -2.555, -0.903], [-1.278, 0.0, -0.903], [-3.832, -2.555, -0.903], [-3.832, 0.0, -0.903], [-3.832, 2.555, -0.903], [-6.387, -2.555, -0.903], [-3.832, -5.11, -0.903], [-5.11, -2.555, 0.0], [-5.11, 0.0, 0.0], [-5.11, 2.555, 0.0], [-2.555, -5.11, 0.0], [-2.555, -2.555, 0.0], [-2.555, 0.0, 0.0], [-5.11, -5.11, 0.0], [0.0, 0.0, 0.0], [-5.11, -1.278, 0.903], [-5.11, 1.278, 0.903], [-5.11, 3.832, 0.903], [-2.555, -3.832, 0.903], [-2.555, -1.278, 0.903], [-2.555, 1.278, 0.903], [-5.11, -3.832, 0.903], [-2.555, -6.387, 0.903], [-3.832, -3.832, 1.807], [-3.832, -1.278, 1.807], [-3.832, 1.278, 1.807], [-6.387, -1.278, 1.807], [-1.278, -3.832, 1.807], [-1.278, -1.278, 1.807], [-1.278, 1.278, 1.807], [-6.387, -3.832, 1.807], [-3.832, -2.555, 2.71], [-3.832, 0.0, 2.71], [-3.832, 2.555, 2.71], [-6.387, 0.0, 2.71], [-1.278, -2.555, 2.71], [-1.278, 0.0, 2.71], [-3.832, -5.11, 2.71], [-6.387, -2.555, 2.71], [-2.553, -5.108, 3.611], [-2.558, -2.558, 3.602], [-2.56, -0.001, 3.593], [-5.103, -2.556, 3.599], [-5.113, 0.002, 3.603], [-5.111, 2.559, 3.606], [0.004, 0.0, 3.596], [-2.549, 2.552, 3.603], [-2.575, -1.28, 4.49], [-5.103, 3.843, 4.501], [-5.087, -3.835, 4.504], [-5.114, -1.277, 4.509], [-2.554, -6.39, 4.514], [-5.125, 1.278, 4.528], [-2.561, 1.273, 4.516], [-2.553, -3.834, 4.534], [-1.302, -1.272, 5.366], [-6.35, -3.819, 5.371], [-3.836, -1.251, 5.383], [-1.268, 1.231, 5.389], [-3.861, 1.27, 5.398], [-6.393, -1.271, 5.398], [-3.816, -3.84, 5.422], [-1.282, -3.824, 5.453], [-1.3, -0.03, 6.265], [-1.272, -2.501, 6.299], [-3.854, 0.011, 6.315], [-3.823, 2.622, 6.309], [-6.36, -2.578, 6.315], [-3.823, -2.573, 6.34], [-6.394, -0.052, 6.366], [-3.831, -5.121, 6.369], [-2.581, 2.311, 7.023], [-5.094, -2.307, 7.055], [-5.151, 4.842, 7.19], [-2.569, -0.0, 7.203], [-5.114, 2.973, 7.225], [-2.49, -2.445, 7.245], [-5.118, -0.032, 7.289], [-2.532, -5.361, 7.338], [-2.66, 1.328, 8.051], [-2.498, -1.2, 8.104], [-5.081, -1.374, 8.152], [-2.671, -6.708, 8.179], [-2.266, -3.874, 8.525], [-5.178, 1.499, 8.615], [-3.725, -1.368, 9.216], [-1.442, 1.313, 9.223], [-3.831, -3.574, 9.969], [-6.591, -2.577, 9.94], [-4.069, 0.609, 10.963], [-0.826, -1.497, 11.178], [-6.324, -0.588, 11.6], [-2.69, -3.654, 12.7], [-4.232, 2.836, 12.361], [-1.791, 0.06, 12.401], [-5.08, -1.69, 12.939], [-2.595, -1.11, 14.079], [-5.255, 1.765, 13.993], [-6.523, -2.72, 14.698], [-3.821, -4.916, 15.005], [-0.813, -1.707, 15.273], [-3.368, 0.891, 15.621], [-2.312, -5.943, 16.242], [-4.528, -3.323, 16.323], [-3.134, 3.134, 17.764], [-0.969, 0.707, 17.796], [-2.18, -2.463, 17.907]]}, "structure_relaxed_in_r2scan": {"lattice_angstrom": [[-5.11, 5.11, 0.0], [-2.555, -7.665, 0.0], [-2.17, 0.023, 30.364]], "species": ["P", "P", "P", "In", "P", "In", "P", "P", "P", "P", "N", "N", "N", "N", "B", "B", "B", "B", "B", "B", "B", "B", "N", "N", "N", "N", "N", "N", "N", "N", "B", "B", "B", "B", "B", "B", "B", "B", "N", "N", "N", "N", "N", "N", "N", "N", "B", "B", "B", "B", "B", "B", "B", "B", "N", "N", "N", "N", "N", "N", "N", "N", "B", "B", "B", "B", "B", "B", "B", "B", "N", "N", "N", "N", "N", "N", "N", "N", "B", "B", "B", "B", "B", "B", "B", "B", "N", "N", "N", "N", "N", "N", "N", "N", "B", "B", "B", "B", "B", "B", "B", "B", "N", "N", "N", "N", "N", "N", "N", "N", "B", "B", "B", "B", "B", "B", "B", "B", "N", "N", "N", "N", "N", "N", "N", "N", "B", "B", "B", "B", "B", "B", "B", "B", "N", "N", "N", "N", "N", "N", "N", "N", "B", "B", "B", "B", "B", "B", "B", "B", "N", "N", "N", "N", "P", "P", "P", "P", "P", "In", "In", "P", "P", "In", "P", "P", "P", "P", "P", "In", "P", "P", "In", "P", "P", "P", "P", "In"], "cartesian_positions_angstrom": [[-4.22, 0.208, -13.433], [-3.418, -0.968, -11.787], [-2.276, -5.584, -11.585], [-4.983, -3.004, -11.138], [-3.695, 0.717, -10.387], [-3.829, -6.296, -9.684], [-3.976, 3.82, -9.124], [-1.032, -1.764, -8.914], [-4.043, -0.289, -8.505], [-3.737, -2.536, -8.618], [-1.242, -0.188, -8.109], [-6.448, -2.534, -8.104], [-3.697, 2.515, -8.109], [-3.656, -4.958, -8.097], [-4.96, -5.104, -7.289], [-5.21, -2.551, -7.23], [-4.983, 2.565, -7.239], [-2.508, -0.043, -7.265], [-2.548, -7.657, -7.207], [-2.637, -2.56, -7.068], [-5.566, 0.008, -7.248], [-2.378, -5.084, -7.225], [-5.156, 1.292, -6.375], [-2.522, 1.247, -6.363], [-2.528, -3.795, -6.281], [-5.166, -1.281, -6.33], [-2.557, -6.397, -6.298], [-2.556, -1.294, -6.306], [-5.089, -3.829, -6.314], [-5.09, 3.817, -6.296], [-3.83, 1.262, -5.482], [-6.369, -3.844, -5.416], [-1.27, 1.27, -5.439], [-6.411, -1.298, -5.404], [-3.88, -1.266, -5.424], [-1.254, -1.286, -5.399], [-6.379, 1.309, -5.401], [-3.847, -3.824, -5.407], [-3.842, 0.004, -4.537], [-3.827, 2.537, -4.53], [-3.836, -5.112, -4.518], [-3.844, -2.545, -4.51], [-1.272, -2.548, -4.494], [-6.389, 0.006, -4.511], [-6.388, -2.566, -4.497], [-1.28, -0.005, -4.511], [-2.557, -5.108, -3.619], [-2.56, -2.55, -3.609], [-2.558, 0.0, -3.622], [-5.116, -2.555, -3.609], [-5.116, 0.003, -3.62], [-5.103, 2.553, -3.614], [-0.0, -0.003, -3.612], [-5.11, -5.116, -3.623], [-2.555, -3.832, -2.71], [-2.555, -1.278, -2.71], [-2.555, 1.278, -2.71], [-5.11, -1.278, -2.71], [-5.11, 1.278, -2.71], [-5.11, 3.832, -2.71], [-2.555, -6.387, -2.71], [-5.11, -3.832, -2.71], [-6.387, -1.278, -1.807], [-1.278, -3.832, -1.807], [-1.278, -1.278, -1.807], [-3.832, -3.832, -1.807], [-3.832, -1.278, -1.807], [-3.832, 1.278, -1.807], [-6.387, -3.832, -1.807], [-1.278, 1.278, -1.807], [-6.387, 0.0, -0.903], [-1.278, -2.555, -0.903], [-1.278, 0.0, -0.903], [-3.832, -2.555, -0.903], [-3.832, 0.0, -0.903], [-3.832, 2.555, -0.903], [-6.387, -2.555, -0.903], [-3.832, -5.11, -0.903], [-5.11, -2.555, 0.0], [-5.11, 0.0, 0.0], [-5.11, 2.555, 0.0], [-2.555, -5.11, 0.0], [-2.555, -2.555, 0.0], [-2.555, 0.0, 0.0], [-5.11, -5.11, 0.0], [0.0, 0.0, 0.0], [-5.11, -1.278, 0.903], [-5.11, 1.278, 0.903], [-5.11, 3.832, 0.903], [-2.555, -3.832, 0.903], [-2.555, -1.278, 0.903], [-2.555, 1.278, 0.903], [-5.11, -3.832, 0.903], [-2.555, -6.387, 0.903], [-3.832, -3.832, 1.807], [-3.832, -1.278, 1.807], [-3.832, 1.278, 1.807], [-6.387, -1.278, 1.807], [-1.278, -3.832, 1.807], [-1.278, -1.278, 1.807], [-1.278, 1.278, 1.807], [-6.387, -3.832, 1.807], [-3.832, -2.555, 2.71], [-3.832, 0.0, 2.71], [-3.832, 2.555, 2.71], [-6.387, 0.0, 2.71], [-1.278, -2.555, 2.71], [-1.278, 0.0, 2.71], [-3.832, -5.11, 2.71], [-6.387, -2.555, 2.71], [-2.551, -5.107, 3.615], [-2.557, -2.56, 3.61], [-2.56, 0.001, 3.6], [-5.103, -2.556, 3.603], [-5.114, 0.0, 3.608], [-5.11, 2.556, 3.612], [0.004, -0.004, 3.603], [-2.552, 2.554, 3.608], [-2.568, -1.278, 4.495], [-5.099, 3.837, 4.503], [-5.087, -3.834, 4.511], [-5.109, -1.279, 4.511], [-2.551, -6.387, 4.515], [-5.12, 1.275, 4.533], [-2.564, 1.277, 4.518], [-2.546, -3.838, 4.541], [-1.295, -1.268, 5.382], [-6.35, -3.826, 5.392], [-3.834, -1.254, 5.396], [-1.27, 1.238, 5.4], [-3.864, 1.27, 5.421], [-6.384, -1.281, 5.411], [-3.812, -3.842, 5.433], [-1.273, -3.827, 5.466], [-1.293, -0.016, 6.27], [-1.269, -2.511, 6.311], [-3.863, 0.004, 6.327], [-3.82, 2.613, 6.328], [-6.351, -2.576, 6.325], [-3.82, -2.566, 6.33], [-6.382, -0.061, 6.373], [-3.816, -5.121, 6.367], [-2.563, 2.333, 7.047], [-5.078, -2.345, 7.088], [-5.142, 4.854, 7.199], [-2.572, 0.009, 7.214], [-5.117, 2.957, 7.23], [-2.505, -2.418, 7.241], [-5.118, -0.062, 7.305], [-2.513, -5.345, 7.313], [-2.652, 1.332, 8.05], [-2.484, -1.184, 8.081], [-5.039, -1.432, 8.206], [-2.641, -6.67, 8.188], [-2.31, -3.872, 8.512], [-5.213, 1.493, 8.607], [-3.637, -1.344, 9.285], [-1.442, 1.222, 9.23], [-3.904, -4.199, 9.896], [-6.413, -2.537, 9.85], [-4.038, 0.722, 10.861], [-0.885, -1.218, 10.991], [-5.857, -0.88, 11.761], [-2.972, -4.379, 12.567], [-4.668, 2.917, 12.41], [-1.857, 0.3, 12.312], [-4.604, -2.102, 13.085], [-2.992, -0.776, 13.892], [-5.922, 1.761, 13.818], [-6.916, -2.985, 14.461], [-4.311, -5.14, 14.826], [-1.608, -1.873, 15.185], [-4.103, 0.857, 15.662], [-2.757, -6.194, 15.955], [-5.02, -3.528, 16.174], [-3.573, 2.868, 17.595], [-1.426, 0.377, 17.5], [-2.865, -2.6, 18.086]]}}], "notes_on_the_results": {"notes": ["the search could add or remove atoms at the chemical potentials given, as if from a reservoir, and the interface energy includes what that gained; had the two crystals been their only source, with pure elements left over, the same cells would give 4.42 J/m², or less if those elements reacted in turn"]}, "run_times": ["structure search with the learned potential PET-MAD, 3 runs (137 to 178 atoms): 1,136 to 1,256 s each on 16 vCPUs (AMD EPYC).", "r²SCAN relaxation in our DFT code, 3 runs (137 to 178 atoms): 167 to 320 s each on 16 vCPUs (AMD EPYC, Intel Xeon).", "r²SCAN single point in our DFT code (137 atoms): 175 s on 16 vCPUs (AMD EPYC).", "r²SCAN single point in our DFT code, 2 runs (148 to 178 atoms): 74 s each on 16 vCPUs (AMD EPYC)."]}